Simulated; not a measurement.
{"formula": "Sr2AgCl6", "space_group": "P2_1/c", "property": "refractive index and optical absorption", "method": {"name": "r²SCAN+rVV10 by independent particles, moved to HSE06's gap, without excitons, local fields, phonons or spin–orbit coupling", "program": "dft", "known_error": "We have no test on magnets, and in our tests on 54 other crystals with direct gaps over 1.2 eV, it missed the refractive index measured below the gap by 3% on average."}, "notes": ["The onsets share the error of HSE06's gap. We have no test on such magnets, and in our tests on 44 magnetic insulators of 3d metals HSE06 missed the measured gap by 0.7 eV on average.", "Coordinates of k are in the reciprocal axes of the conventional cell.", "The remaining notes are on the crystal's structure and ground state.", "Without a U, the gap in r²SCAN+rVV10 of a compound with moments on an open d shell can be several times too narrow.", "r²SCAN+rVV10 can choose the wrong magnetic order, or give one to a crystal that really has none."], "caution": "Some of these results are doubtful; see the notes after them.", "structure": {"cell": {"a": 6.32, "b": 7.904, "c": 11.027, "beta": 124.39}, "sites": [["Ag", "2a", 0, 0, 0], ["Sr", "4e", 0.2894, 0.1192, 0.7402], ["Cl", "4e", 0.1404, 0.0284, 0.2556], ["Cl", "4e", 0.224, 0.6737, 0.0586], ["Cl", "4e", 0.3884, 0.161, 0.0538]], "relaxed_in": "r²SCAN+rVV10", "starting_structure": "a calculated one from the Alexandria database"}, "values": {"refractive_index_at_long_wavelengths": 1.98, "electronic_permittivity": 3.93, "refractive_index_at_589_nm": 2.08, "refractive_index_at_589_nm_by_polarisation": {"along b": 1.88, "at 52° from a": 2.14, "at 17° from c": 2.21}, "birefringence_at_long_wavelengths": 0.243, "birefringence_at_589_nm": 0.331, "abbe_number": null, "onset_of_direct_absorption_at_1_per_μm_eV": 1.66, "onset_above_band_gap_eV": 0.18, "onset_of_direct_absorption_at_10_per_μm_eV": 1.78, "direct_absorption_at_589_nm_per_μm": 0, "efficiency_of_an_ideal_solar_cell_0.5_μm_thick_by_direct_absorption_percent": 19.3}, "ground_state": {"method": "r²SCAN+rVV10", "program": "dft", "energy_above_hull_meV_per_atom": 14, "magnetic_order": "ferromagnetic", "kind_of_order_is_decided_in_this_method": false}, "notes_on_the_results": {"notes": ["Every transition is moved up by 0.89 eV, which makes the least direct gap 1.64 eV, as in HSE06. The band gap in HSE06 is 1.48 eV, and without a phonon or the flip of a spin nothing is absorbed between the two.", "The transition across r²SCAN+rVV10's least direct gap, at a point near k = (0.09, 0.03, 0.24), is forbidden or nearly so: its Kane energy 2|p|²/m is under 0.01 eV. No transition at that point up to 3.0 eV higher has a mean Kane energy of 1 eV.", "The polarisations' onsets lie close together: their spread, from where one reaches 1 per μm to where all do, is 0.06 eV.", "Up to 9 eV, the mean ε₂, smoothed by 0.1 eV, has peaks of 1.6 at 1.8 eV, 2.8 at 2.5 eV and 1.3 at 4.4 eV.", "The mean index rises by 0.3515 from 656 to 486 nm, for an Abbe number of 3.1, which doesn't count, since the crystal absorbs at or near those wavelengths.", "Sunlight (AM1.5G) offers 29.6 mA/cm² above the band gap of 1.48 eV, of which a film 500 nm thick on a mirror, with no reflection at its front, absorbs 17.9 by direct transitions. With only the radiative loss of a perfect absorber with that gap, a film's efficiency would be 19.3%. That is as uncertain as the absorption near the edge.", "The shift exceeds the gap that it corrects, so the strength of the absorption near the edge is uncertain. Where that absorption is strong, the index is uncertain too, even at long wavelengths. In a magnet one shift for all transitions is crude, and those within an ion's own shell, which colour many such crystals, are missing.", "The remaining notes are on the crystal's structure and ground state.", "The magnetic order is undecided, since the lowest states are too close to rank with confidence.", "The gap depends on the order: in r²SCAN+rVV10 and on the same k-points, another state, with opposed spins and no net moment, has a gap that is 0.07 eV wider."]}, "run_times": {"this_property": ["HSE06 single point with band energies (18 atoms, 16 k-points, bands at 3 k-points, spin-polarised): 70 s on 16 vCPUs (Intel Xeon).", "r²SCAN+rVV10 single point with independent-particle optics (18 atoms, 80 k-points, 40-point k-mesh for the optics, 185 bands, k·p interpolation between the k-points, spin-polarised): 89 s on 16 vCPUs (Intel Xeon).", "r²SCAN+rVV10 single point with independent-particle optics (18 atoms, 80 k-points, 1 k-point for the optics, 48 empty bands, spin-polarised): 65 s on 16 vCPUs (Intel Xeon).", "Together these used 60 vCPU-minutes."]}}